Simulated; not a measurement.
{"material": "amorphous Sr₀.₈Zr₀.₂O₁.₂ on GaN", "family": "amorphous insulators on GaN and silicon carbide", "design": {"channel": "GaN", "host": "Sr", "guest": "Zr", "share": 0.2, "nitrogen": 0}, "what": "band alignment of amorphous Sr₀.₈Zr₀.₂O₁.₂ on GaN(0001)", "method": "The line-up is the mean of 9 stacks in r²SCAN, and the insulator's edges are the median of 5 vibrating cells in dielectric-dependent PBE0. All were quenched with the learned potential PET-MAD. The channel's edges are HSE06's, with spin–orbit coupling. The code is our DFT code, but for the channel's lattice and spin–orbit shift and the permittivity, which are VASP's. The interfaces are abrupt, with no interlayer. A stack has a gap if r²SCAN gives it over 0.3 eV at its one k-point. The others are averaged in, and the barriers are unsound if they are the majority. VASP is version 6.6.1, in our patched build r9 for the channel, and our patched build r10 for the permittivity. Stacks and cells of the glass are tested by their structures, with limits of our own, and those that fail are left out of the means. A stack fails if no chain of bonds leads through its insulator, if it holds a molecule of N₂, or if it partly crystallised. A cell of the glass fails for either of the last two reasons, and also counts as partly crystallised if neighbouring cations' bond-order vectors q₆ overlap by over 0.5 on average. One with a bond between two anions is also run in r²SCAN on 2×2×2 k-points, and fails unless it has a gap of at least 0.5 eV there. Any that fail several tests are counted under only one. The method's own check against measurements was made without these tests. PET-MAD gives forces in two ways, as the gradient of its energy and by a quicker direct prediction, which needn't agree with it. The glass alone was quenched with the gradient. The stacks, and the glasses in the method's own check against measurements, were quenched with the direct forces. On average, the middles of the stacks' films are 82% as dense as the glass. The optical permittivity is from r²SCAN in VASP.", "check_against_measurements": {"summary": "Barriers for holes were compared with 18 photoemission values from three groups, mostly of simple oxides on GaN. A change of insulator within one group's values was 0.63 eV off, against 1.03 eV for predicting no change, but among the metal oxides alone it was hardly better than predicting no change. Barriers for electrons failed the same check (1.6 eV off, no better than no change), and oxynitrides, the interface's own dipole and the other properties are unchecked.", "properties": {"barrier for holes": {"bar": "missed, with an error in a change of 0.63 eV, where 0.5 was allowed and predicting no change gives 1.03", "least_change_taken_as_resolved": "0.65 eV"}}, "failed": {"barrier for electrons": "an error in a change of 1.63 eV, against a bar of 0.50 and 1.60 for predicting no change"}}, "known_limit": "Against 12 measured cases on GaN and SiC, ten of this method's conduction edges were within about 0.8 eV, as often high as low. MgO's was about 3 eV too low, and that of an oxide of Al and Ti 1.5 eV too high. So a change in the barrier for electrons between insulators was no better than predicting none.", "caveats": ["By our own rule, a cell is partly crystallised if its cations' strongest Bragg peak is over half a perfect crystal's. Glassy ones have 0.15 to 0.4 of it, and some lie between.", "The hybrid's gaps of these glasses can miss those of real films by about 2 eV either way. Silica's is 9.9 eV against a measured 8.9 (Afanas'ev and Stesmans, 2000), and MgO's barriers on GaN are 2.3 eV for holes and 0.1 for electrons, against a measured 1.2 and 2.8 (Supardan and colleagues, 2019)."], "percent_of_stacks_with_a_gap": 100.0, "channel_gap_ev": 3.154, "values": {"electron_barrier_ev": 1.609, "hole_barrier_ev": 0.18, "insulator_gap_ev": 4.943, "density_g_cm3": 4.489, "optical_permittivity": 3.406}, "standard_errors_of_sampling": {"electron_barrier_ev": 0.16, "hole_barrier_ev": 0.17, "insulator_gap_ev": 0.095, "density_g_cm3": 0.036, "optical_permittivity": 0.021}, "tests_of_the_structures": {"stacks": {"calculated": 10, "passed": 9, "partly_crystallised": 1}, "cells_of_the_glass": {"calculated": 6, "passed": 5, "partly_crystallised": 1}}, "definitions": "The barrier for holes is the channel's valence edge less the insulator's, and that for electrons is the insulator's conduction edge less the channel's. By our own rule, the glass's valence edge passes over one filled level for every 20 anions, which in oxides usually puts it 0.2 to 0.7 eV under the highest, and with nitrogen can put it further. Its conduction edge passes over up to as many empty levels that are spread over fewer than ten atoms.", "run_times": ["r²SCAN and HSE06 on the channel's crystal in our DFT code (4 atoms): 11 s on 16 vCPUs (Intel Xeon).", "melt and quench of the insulator on the channel with PET-MAD, 10 runs (287 atoms): 1,394 to 1,712 s each on 16 vCPUs (AMD EPYC).", "r²SCAN relaxation of the stack in our DFT code, 10 runs (377 atoms): 481 to 1,239 s each on 16 vCPUs (AMD EPYC, Intel Xeon).", "melt, quench and vibrations of the glass with PET-MAD, on its energy's gradient, 6 runs (99 atoms): 2,313 to 2,457 s each on 4 vCPUs (AMD EPYC).", "r²SCAN relaxation of the glass in our DFT code, 6 runs (99 atoms): 194 to 724 s each on 16 vCPUs (AMD EPYC, Intel Xeon).", "levels of the glass in our DFT code, once with HSE06 and twice with dielectric-dependent PBE0, 6 runs (99 atoms): 250 to 419 s each on 16 vCPUs (AMD EPYC)."]}